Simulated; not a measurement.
{"material": "amorphous Be₀.₇Si₀.₃O₁.₃ on GaN", "family": "amorphous insulators on GaN and silicon carbide", "design": {"channel": "GaN", "host": "Be", "guest": "Si", "share": 0.3, "nitrogen": 0}, "what": "one cell of amorphous Be₀.₇Si₀.₃O₁.₃", "formula": "Be42O78Si18", "method": "Quenched from the melt with the learned potential PET-MAD, which also gave the vibrations, and relaxed with its cell in r²SCAN (our DFT code). The gap with vibrations is from one snapshot, so its difference from the gap at rest is noisy. A gap is at Γ. It passes over one filled level for every 20 anions, and up to as many empty ones that are spread over fewer than ten atoms. The optical permittivity is from r²SCAN in VASP.", "check_against_measurements": {"summary": "Barriers for holes were compared with 18 photoemission values from three groups, mostly of simple oxides on GaN. A change of insulator within one group's values was 0.63 eV off, against 1.03 eV for predicting no change, but among the metal oxides alone it was hardly better than predicting no change. Barriers for electrons failed the same check (1.6 eV off, no better than no change), and oxynitrides, the interface's own dipole and the other properties are unchecked.", "properties": {"barrier for holes": {"bar": "missed, with an error in a change of 0.63 eV, where 0.5 was allowed and predicting no change gives 1.03", "least_change_taken_as_resolved": "0.65 eV"}}, "failed": {"barrier for electrons": "an error in a change of 1.63 eV, against a bar of 0.50 and 1.60 for predicting no change"}}, "known_limit": "Against 12 measured cases on GaN and SiC, ten of this method's conduction edges were within about 0.8 eV, as often high as low. MgO's was about 3 eV too low, and that of an oxide of Al and Ti 1.5 eV too high. So a change in the barrier for electrons between insulators was no better than predicting none.", "caveats": ["By our own rule, a cell is partly crystallised if its cations' strongest Bragg peak is over half a perfect crystal's. Glassy ones have 0.15 to 0.4 of it, and some lie between.", "The hybrid's gaps of these glasses can miss those of real films by about 2 eV either way. Silica's is 9.9 eV against a measured 8.9 (Afanas'ev and Stesmans, 2000), and MgO's barriers on GaN are 2.3 eV for holes and 0.1 for electrons, against a measured 1.2 and 2.8 (Supardan and colleagues, 2019)."], "quench_ps": 14.1, "partly_crystallised": false, "density_g_cm3": 2.356, "optical_permittivity_zz": 2.413, "gap_ev": {"r2scan": 5.481, "hse06": 6.613, "dielectric_dependent_pbe0": 9.03, "dielectric_dependent_pbe0_with_vibrations": 8.325}, "cations": {"Be": {"anions_around": 3.524, "median_bond_angstrom": 1.597}, "Si": {"anions_around": 4.0, "median_bond_angstrom": 1.623}}, "largest_force_left_ev_angstrom": 0.02, "structure_from_learned_potential": {"lattice_angstrom": [[11.465, 0.0, 0.0], [0.0, 11.465, 0.0], [0.0, 0.0, 11.465]], "sites_fractional": [["O", 0.6986, 0.6762, 0.3783], ["Be", 0.1668, 0.2401, 0.9271], ["O", 0.8675, 0.6653, 0.9581], ["O", 0.6231, 0.7022, 0.607], ["O", 0.1554, 0.2002, 0.613], ["Be", 0.8499, 0.9301, 0.6237], ["Si", 0.6612, 0.7992, 0.6998], ["Be", 0.6712, 0.2734, 0.6916], ["Be", 0.9619, 0.7065, 0.6661], ["O", 0.0289, 0.4985, 0.915], ["O", 0.8919, 0.6373, 0.2719], ["O", 0.5863, 0.126, 0.2874], ["O", 0.371, 0.1974, 0.7162], ["Be", 0.8871, 0.777, 0.8705], ["O", 0.0048, 0.3901, 0.6994], ["O", 0.8261, 0.1108, 0.8911], ["O", 0.4222, 0.4292, 0.8199], ["O", 0.9379, 0.1977, 0.0864], ["Be", 0.3115, 0.9165, 0.3308], ["O", 0.3033, 0.7886, 0.3651], ["Si", 0.392, 0.1239, 0.9828], ["Be", 0.287, 0.1774, 0.1855], ["Be", 0.2603, 0.1242, 0.6829], ["Be", 0.2239, 0.8963, 0.8247], ["O", 0.1005, 0.7402, 0.2247], ["O", 0.7224, 0.1098, 0.482], ["Si", 0.1084, 0.0638, 0.2968], ["O", 0.974, 0.035, 0.2978], ["O", 0.4085, 0.4122, 0.4647], ["Be", 0.7438, 0.2795, 0.9301], ["Si", 0.4689, 0.8886, 0.8838], ["Si", 0.1569, 0.6759, 0.1142], ["O", 0.2546, 0.1323, 0.9561], ["O", 0.1286, 0.5366, 0.1256], ["O", 0.0624, 0.6201, 0.6202], ["Be", 0.4604, 0.1218, 0.2552], ["O", 0.6427, 0.3232, 0.846], ["O", 0.144, 0.136, 0.4122], ["Si", 0.6103, 0.548, 0.0746], ["O", 0.5438, 0.4273, 0.0324], ["O", 0.1264, 0.3212, 0.0412], ["O", 0.9193, 0.8149, 0.6017], ["O", 0.5077, 0.6333, 0.1243], ["Be", 0.1687, 0.9377, 0.6538], ["Si", 0.6812, 0.1869, 0.368], ["O", 0.1521, 0.9243, 0.9371], ["Be", 0.1477, 0.0762, 0.533], ["O", 0.2927, 0.71, 0.1008], ["O", 0.7065, 0.5435, 0.1716], ["Be", 0.5491, 0.3852, 0.5116], ["Be", 0.1548, 0.0521, 0.89], ["O", 0.842, 0.4376, 0.3799], ["O", 0.394, 0.1096, 0.1255], ["O", 0.9192, 0.8838, 0.9467], ["O", 0.2085, 0.311, 0.8194], ["O", 0.478, 0.6534, 0.432], ["Si", 0.3983, 0.056, 0.4939], ["O", 0.7178, 0.2378, 0.056], ["Be", 0.1021, 0.4152, 0.3447], ["O", 0.8247, 0.511, 0.7922], ["Be", 0.7562, 0.6233, 0.2693], ["O", 0.4735, 0.8306, 0.0133], ["Be", 0.7192, 0.4241, 0.4249], ["O", 0.2025, 0.4293, 0.6229], ["Be", 0.15, 0.3187, 0.694], ["Be", 0.7976, 0.1556, 0.5924], ["Si", 0.3433, 0.3032, 0.4028], ["Be", 0.1115, 0.6309, 0.4753], ["O", 0.4219, 0.6362, 0.9164], ["O", 0.7634, 0.7381, 0.7878], ["Be", 0.9232, 0.3295, 0.6025], ["O", 0.2555, 0.4929, 0.955], ["O", 0.1538, 0.1515, 0.1904], ["O", 0.3644, 0.2442, 0.2761], ["Be", 0.9587, 0.7394, 0.2277], ["Be", 0.1586, 0.8022, 0.3361], ["O", 0.1852, 0.9436, 0.2942], ["O", 0.6384, 0.3163, 0.407], ["Be", 0.0846, 0.4872, 0.6426], ["Be", 0.7952, 0.0886, 0.7636], ["O", 0.352, 0.8464, 0.8196], ["Si", 0.3353, 0.5459, 0.8541], ["O", 0.8055, 0.0253, 0.1348], ["Be", 0.9979, 0.6342, 0.9212], ["O", 0.3997, 0.014, 0.3576], ["Si", 0.3535, 0.704, 0.4713], ["O", 0.1794, 0.8149, 0.712], ["Be", 0.8608, 0.9114, 0.0636], ["Be", 0.0516, 0.8483, 0.9639], ["Be", 0.3407, 0.2963, 0.7998], ["O", 0.2826, 0.0212, 0.5661], ["O", 0.6806, 0.1298, 0.7035], ["O", 0.7986, 0.2096, 0.2804], ["O", 0.079, 0.9657, 0.5589], ["Si", 0.5231, 0.3626, 0.9102], ["O", 0.6538, 0.5917, 0.9434], ["O", 0.5105, 0.0524, 0.5757], ["O", 0.2626, 0.6245, 0.7615], ["O", 0.0245, 0.3361, 0.2647], ["O", 0.8997, 0.8473, 0.1755], ["O", 0.3875, 0.1998, 0.4902], ["Be", 0.0269, 0.8498, 0.5239], ["Be", 0.8873, 0.9667, 0.2316], ["O", 0.7998, 0.2889, 0.628], ["Be", 0.314, 0.7628, 0.7105], ["Be", 0.4685, 0.2067, 0.6253], ["O", 0.2022, 0.0243, 0.7606], ["Be", 0.9293, 0.5391, 0.3519], ["Si", 0.6108, 0.6378, 0.4774], ["O", 0.9824, 0.2938, 0.484], ["Si", 0.8026, 0.1694, 0.1415], ["O", 0.8799, 0.3181, 0.8995], ["Si", 0.4203, 0.703, 0.0415], ["O", 0.9987, 0.7111, 0.7985], ["O", 0.3702, 0.7701, 0.5919], ["O", 0.572, 0.8494, 0.7972], ["O", 0.6334, 0.4987, 0.5025], ["O", 0.0851, 0.7636, 0.4423], ["O", 0.0558, 0.5282, 0.3984], ["O", 0.058, 0.1545, 0.8955], ["O", 0.8751, 0.057, 0.6578], ["O", 0.4648, 0.0271, 0.9125], ["Be", 0.9296, 0.4262, 0.821], ["Be", 0.9232, 0.3262, 0.3617], ["Be", 0.0585, 0.2607, 0.155], ["O", 0.2087, 0.3523, 0.4123], ["Be", 0.133, 0.6872, 0.7304], ["Si", 0.1297, 0.458, 0.0064], ["O", 0.2556, 0.5993, 0.4789], ["Si", 0.9312, 0.1906, 0.9372], ["O", 0.4359, 0.2524, 0.9367], ["O", 0.0834, 0.7168, 0.9997], ["O", 0.7108, 0.9127, 0.6312], ["O", 0.557, 0.3056, 0.6221], ["Be", 0.2774, 0.4686, 0.5171], ["Be", 0.1123, 0.2518, 0.4861], ["Be", 0.644, 0.0429, 0.5994], ["Si", 0.7711, 0.6103, 0.8704]]}, "structure_after_r2scan": {"lattice_angstrom": [[11.547, 0.195, -0.006], [0.195, 11.564, -0.024], [-0.006, -0.024, 11.257]], "sites_fractional": [["O", 0.6952, 0.671, 0.3757], ["Be", 0.1695, 0.245, 0.9265], ["O", 0.867, 0.6682, 0.9624], ["O", 0.6241, 0.7039, 0.6047], ["O", 0.1555, 0.1993, 0.6151], ["Be", 0.8467, 0.9298, 0.6216], ["Si", 0.661, 0.7999, 0.6983], ["Be", 0.6698, 0.2733, 0.6927], ["Be", 0.961, 0.7084, 0.6629], ["O", 0.0291, 0.5002, 0.9164], ["O", 0.8915, 0.6378, 0.2701], ["O", 0.5854, 0.1278, 0.2861], ["O", 0.3705, 0.1989, 0.7165], ["Be", 0.8862, 0.7774, 0.8728], ["O", 0.0033, 0.3929, 0.6963], ["O", 0.839, 0.1077, 0.8899], ["O", 0.4161, 0.4203, 0.8222], ["O", 0.9403, 0.2, 0.0862], ["Be", 0.3139, 0.9149, 0.3298], ["O", 0.3035, 0.7883, 0.3652], ["Si", 0.3979, 0.1212, 0.9827], ["Be", 0.2864, 0.1715, 0.18], ["Be", 0.2637, 0.121, 0.6829], ["Be", 0.2227, 0.8953, 0.8344], ["O", 0.0982, 0.7442, 0.2241], ["O", 0.7219, 0.1106, 0.4806], ["Si", 0.1101, 0.0638, 0.2933], ["O", 0.9771, 0.0374, 0.296], ["O", 0.4071, 0.4106, 0.4588], ["Be", 0.7471, 0.2952, 0.9292], ["Si", 0.4652, 0.8821, 0.8848], ["Si", 0.1567, 0.6764, 0.1142], ["O", 0.2613, 0.139, 0.9551], ["O", 0.1268, 0.5399, 0.1301], ["O", 0.0625, 0.6214, 0.6189], ["Be", 0.4614, 0.1143, 0.2523], ["O", 0.6439, 0.3271, 0.8419], ["O", 0.1463, 0.1342, 0.4108], ["Si", 0.6114, 0.5473, 0.0751], ["O", 0.5465, 0.4309, 0.0293], ["O", 0.1274, 0.3237, 0.0437], ["O", 0.922, 0.8189, 0.5986], ["O", 0.5078, 0.6304, 0.1307], ["Be", 0.1518, 0.9364, 0.6697], ["Si", 0.6802, 0.188, 0.3652], ["O", 0.1498, 0.9304, 0.9469], ["Be", 0.1559, 0.0718, 0.5323], ["O", 0.2916, 0.7068, 0.1026], ["O", 0.7103, 0.5376, 0.1704], ["Be", 0.5481, 0.3837, 0.5082], ["Be", 0.1591, 0.0567, 0.8963], ["O", 0.8411, 0.4409, 0.3814], ["O", 0.3942, 0.0955, 0.1261], ["O", 0.9195, 0.8833, 0.9472], ["O", 0.2051, 0.3173, 0.818], ["O", 0.476, 0.6508, 0.4325], ["Si", 0.4023, 0.0586, 0.491], ["O", 0.7223, 0.2456, 0.0524], ["Be", 0.1018, 0.4157, 0.3425], ["O", 0.8243, 0.5143, 0.7946], ["Be", 0.758, 0.619, 0.2669], ["O", 0.4725, 0.8233, 0.0157], ["Be", 0.7186, 0.424, 0.4249], ["O", 0.201, 0.4278, 0.62], ["Be", 0.1451, 0.3195, 0.6917], ["Be", 0.7979, 0.155, 0.5904], ["Si", 0.3435, 0.3033, 0.3957], ["Be", 0.1112, 0.632, 0.4728], ["O", 0.4212, 0.6282, 0.9187], ["O", 0.7633, 0.7407, 0.7886], ["Be", 0.9211, 0.328, 0.6031], ["O", 0.2558, 0.4915, 0.9622], ["O", 0.1538, 0.1498, 0.1863], ["O", 0.3621, 0.2423, 0.2674], ["Be", 0.9566, 0.7409, 0.2311], ["Be", 0.1605, 0.8052, 0.3345], ["O", 0.188, 0.9435, 0.2912], ["O", 0.6389, 0.3186, 0.4036], ["Be", 0.0824, 0.488, 0.6378], ["Be", 0.7985, 0.0882, 0.7643], ["O", 0.3473, 0.8394, 0.826], ["Si", 0.3326, 0.542, 0.8585], ["O", 0.8079, 0.0308, 0.1322], ["Be", 0.9967, 0.6349, 0.9229], ["O", 0.4029, 0.01, 0.3547], ["Si", 0.3502, 0.7001, 0.4716], ["O", 0.1709, 0.8142, 0.7233], ["Be", 0.8602, 0.9142, 0.065], ["Be", 0.0519, 0.8514, 0.9659], ["Be", 0.3319, 0.3075, 0.7825], ["O", 0.2894, 0.0265, 0.5645], ["O", 0.6825, 0.1309, 0.7061], ["O", 0.7973, 0.2098, 0.2796], ["O", 0.0837, 0.9663, 0.5598], ["Si", 0.5235, 0.356, 0.9123], ["O", 0.654, 0.5996, 0.946], ["O", 0.5132, 0.0566, 0.5759], ["O", 0.2574, 0.6219, 0.7665], ["O", 0.0231, 0.339, 0.2637], ["O", 0.8954, 0.8502, 0.1813], ["O", 0.3897, 0.2009, 0.4845], ["Be", 0.0299, 0.8535, 0.5231], ["Be", 0.8886, 0.9721, 0.2325], ["O", 0.7997, 0.2869, 0.6279], ["Be", 0.3063, 0.7578, 0.7169], ["Be", 0.4701, 0.206, 0.6248], ["O", 0.2041, 0.0223, 0.7642], ["Be", 0.9284, 0.5394, 0.3519], ["Si", 0.6088, 0.6349, 0.4765], ["O", 0.9824, 0.292, 0.4842], ["Si", 0.8058, 0.1735, 0.1384], ["O", 0.8814, 0.3199, 0.8959], ["Si", 0.4196, 0.6984, 0.0446], ["O", 0.9938, 0.7095, 0.798], ["O", 0.3617, 0.7621, 0.5967], ["O", 0.5665, 0.8443, 0.7944], ["O", 0.6309, 0.4971, 0.5049], ["O", 0.0872, 0.7655, 0.4413], ["O", 0.0539, 0.5279, 0.4001], ["O", 0.0641, 0.161, 0.8949], ["O", 0.8746, 0.0538, 0.6541], ["O", 0.463, 0.0198, 0.9084], ["Be", 0.93, 0.429, 0.8207], ["Be", 0.9249, 0.3303, 0.3628], ["Be", 0.0585, 0.2617, 0.154], ["O", 0.2089, 0.3521, 0.4077], ["Be", 0.1279, 0.6861, 0.7354], ["Si", 0.1296, 0.4592, 0.0101], ["O", 0.2546, 0.5974, 0.4737], ["Si", 0.9351, 0.1928, 0.9348], ["O", 0.4567, 0.2427, 0.9535], ["O", 0.0855, 0.7178, 0.9959], ["O", 0.7099, 0.9132, 0.6322], ["O", 0.555, 0.3039, 0.6204], ["Be", 0.275, 0.4668, 0.5122], ["Be", 0.111, 0.247, 0.4863], ["Be", 0.6454, 0.0458, 0.6008], ["Si", 0.7712, 0.6151, 0.8736]]}, "run_times": ["r²SCAN and HSE06 on the channel's crystal in our DFT code (4 atoms): 11 s on 16 vCPUs (Intel Xeon).", "melt, quench and vibrations of the glass with PET-MAD, 6 runs (138 atoms): 3,272 to 3,628 s each on 4 vCPUs (AMD EPYC).", "r²SCAN relaxation of the glass in our DFT code, 6 runs (138 atoms): 117 to 315 s each on 16 vCPUs (AMD EPYC).", "levels of the glass in our DFT code, once with HSE06 and twice with dielectric-dependent PBE0, 6 runs (138 atoms): 166 to 280 s each on 16 vCPUs (AMD EPYC, Intel Xeon).", "melt and quench of the insulator on the channel with PET-MAD, 10 runs (315 atoms): 1,705 to 2,707 s each on 16 vCPUs (AMD EPYC).", "r²SCAN relaxation of the stack in our DFT code, 10 runs (405 atoms): 248 to 1,138 s each on 16 vCPUs (AMD EPYC, Intel Xeon)."]}